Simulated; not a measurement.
{"formula": "Rb2PbO3", "space_group": "Pnma", "property": "point defect", "of": {"defect": "Sb on Pb's site"}, "method": {"name": "DD-RSH-CAM supercell at one k-point, with the atoms held where r²SCAN left them after a search in PBEsol, and corrected for its size", "program": "VASP 6.6.1, with our DFT code for the band gap and the permittivities, and pydefect 0.10.1 for the correction", "known_error": "Seventeen donors' levels were 0.19 eV from measured ones on average, but the six deeper than 0.1 eV were 0.4 off and the worst 1.7."}, "notes": ["Charges from +1 to −1 were calculated, in a supercell of 48 atoms whose images lie 9.6 Å apart. There, at one mean-value k-point, away from Γ, VASP relaxed ten defect structures with PBEsol, and then, with r²SCAN, the best at each charge that the defect held. A relaxation stops, often at its first step in the second functional, once it is predicted to gain under 4 meV more in the first or 8 meV in the second, and that gain is counted. One that runs out of steps may have up to 50 meV left. The size correction (after Kumagai and Oba) uses a static permittivity of 7.5 to 12.8 by axis.", "VASP then ran DD-RSH-CAM on three of the defect's structures and on the perfect cell, with the atoms held. Those are the states that were stable in r²SCAN or might become so, and the hybrid hasn't tested any other charge. The valence-band top is the perfect cell's highest level, moved by r²SCAN's step from its k-point to the true top, and the gap of 4.3 eV is DD-RSH-CAM's by our DFT code. These values leave out spin–orbit coupling, which hardly changes the ground state's gap. DD-RSH-CAM's share of exact exchange falls from 100% at short range to 29% at long range, which is the inverse of the crystal's electronic permittivity, and is half way between at 0.4 Å.", "Only the nearest neighbours are listed, so longer bonds may be left out.", "In our tests on nine oxides of Zn, Cd or main-group metals, DD-RSH-CAM's gap was always wider than the measured one, by 0.7 eV on average. So this gap may be too wide, and levels may lie nearer one edge or both than is given.", "The remaining notes are on the crystal's structure and ground state.", "The gap in r²SCAN is typically 20 to 30% too narrow, by our tests."], "caution": "Some of these results are doubtful; see the notes after them.", "values": {"host_band_gap_eV": 4.25, "stable_charges": [1, 0], "transition_levels": [{"charges": "+1/0", "above_valence_band_eV": null, "below_conduction_band_eV": null}]}, "structure": {"cell": {"a": 6.061, "b": 10.911, "c": 7.392}, "sites": [["Rb", "8d", 0.2346, 0.087, 0.1076], ["Pb", "4c", 0.2657, 0.25, 0.6571], ["O", "4c", 0.3376, 0.25, 0.3885], ["O", "8d", 0.0068, 0.1201, 0.7289]], "relaxed_in": "r²SCAN", "starting_structure": "a measured one from the Crystallography Open Database"}, "ground_state": {"method": "r²SCAN", "program": "our DFT code", "energy_above_hull_meV_per_atom": 0, "magnetic_order": "none"}, "notes_on_the_results": {"notes": ["A carrier that is widely spread in r²SCAN isn't shown to be localised in the hybrid. In so small a cell its exchange with itself and the size correction then make its level too deep, so that isn't settled.", "As the Fermi level rises through the gap, the defect's charge goes from +1 to 0. (+1/0) isn't settled, and came out 3.84 eV above the valence-band top and 0.41 eV below the conduction-band bottom. No negative state was found to be stable in the gap (though the crossing (0/−1) lies only 0.39 eV inside the conduction band).", "Counting from the valence-band top, the study from r²SCAN's energies, in HSE06's gap of 2.7 eV, has (+1/0) not settled.", "At a charge of +1, it has 5 O at 1.88 to 2.01 Å, where Pb had 5 O at 2.03 to 2.20 Å. At a charge of 0, with one unpaired electron and 51% of the atoms' spin on three O and one Pb, it has 5 O at 1.88 to 2.01 Å, where Pb had 5 O at 2.03 to 2.20 Å.", "At a charge of 0, DD-RSH-CAM leaves a force of 0.8 eV/Å, net of any in the perfect cell, on an atom, so that state might gain up to some tenths of an eV by relaxing. At a charge of 0 the structure wasn't relaxed in the hybrid, and may spread the electron too far in so polar a crystal, so its level may be deeper.", "At a charge of −1 the extra electrons spread widely from each of the search's usual starting structures that settled in PBEsol, whose conduction band lies too low. So four distorted starting structures were relaxed again at a k-point where that band lies 0.46 eV higher. None gave a settled structure with those electrons localised in the gap. A DX centre isn't ruled out."]}, "run_times": {"this_property": ["Our DFT code, r²SCAN DFPT permittivity and Born charges with their ground state (24 atoms, 36 k-points, further k-points of its own for the field's response): 4.3 min on 4 vCPUs (Intel Xeon Platinum 8259CL).", "Our DFT code, RPA@r²SCAN dielectric matrix at one q-point with its ground state (24 atoms, 2 k-points, 2,039 empty bands, 150 eV screening cutoff): 53 s on 16 vCPUs (AMD EPYC).", "Our DFT code, DD-RSH-CAM single point (24 atoms, 24 k-points): 90 s on 16 vCPUs (AMD EPYC).", "Our DFT code, DD-RSH-CAM's screened stand-in single point with band energies (24 atoms, 24 k-points, bands at 1 k-point): 3.5 min on 16 vCPUs (Intel Xeon).", "Our DFT code, r²SCAN single point (24 atoms, 24 k-points): 15 s on 4 vCPUs (Intel Xeon).", "Our DFT code, HSE06 single point with band energies (24 atoms, 24 k-points, bands at 1 k-point): 97 s on 16 vCPUs (AMD EPYC).", "Our DFT code, r²SCAN single point with band energies (24 atoms, 54 k-points, bands at 4 k-points): 31 s on 4 vCPUs (Intel Xeon).", "Our DFT code, r²SCAN DFPT Γ-point phonons, permittivity and Born charges with their ground state (24 atoms, 36 k-points, further k-points of its own for the field's response): 3.9 min on 16 vCPUs (Intel Xeon).", "pydefect, finite-size charge corrections, 16 runs: 2 to 6 s each on 4 vCPUs, summing to 56 s.", "Its runs, timed or not, include those on the perfect crystal, and the semilocal search for the defect's structures."]}}